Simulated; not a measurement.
{"formula": "C14H10CoN8O2", "space_group": "C2/m", "property": "electric field gradients and quadrupole couplings", "method": {"name": "r²SCAN+rVV10", "program": "dft", "known_error": "In our tests on 74 crystals, none a known magnet or with a U, 83 quadrupole couplings lay typically 10% from the measured ones, but small ones can be far off, and in four salts with nearly degenerate d orbitals Fe's Mössbauer splittings were mostly 1.6 to 3 times too large."}, "notes": ["The gradients are for atoms at rest. Vzz is the tensor's principal value of largest size. A coupling is the size of eQVzz/h, for the isotope's tabulated quadrupole moment Q (Stone, IAEA, INDC(NDS)-0833, 2021). A site's number counts its element's sites in the structure's order.", "The gradients are those of the magnetic state, whose order, uneven filling of the orbitals or slight distortion can give a site a gradient or an asymmetry that the structure's symmetry forbids. Where it makes a site's atoms differ, the largest is given. An NQR line leaves out the hyperfine field of that order, which would split it.", "Our tests had no ²H, and no ¹⁴N in a molecule. Where water or a CH₃, NH₃ or NH₄ group turns, a measured coupling is an average, and can be far smaller.", "The remaining notes are on the crystal's structure and ground state.", "Without a U, the gap in r²SCAN+rVV10 of a compound with moments on an open d shell can be several times too narrow.", "r²SCAN+rVV10 can choose the wrong magnetic order, or give one to a crystal that really has none."], "caution": "Some of these results are doubtful; see the notes after them.", "values": {"sites": {"Co": {"Vzz_1e21_V_per_m2": -12.0, "asymmetry": 0.59, "Vzz_axis": "at 45° to its shortest bond (to N)", "isotope": "59Co", "quadrupole_coupling_size_MHz": 121, "highest_NQR_line_MHz": 25.1}, "C1": {"Vzz_1e21_V_per_m2": -3.27, "asymmetry": 0.2}, "C2": {"Vzz_1e21_V_per_m2": 3.49, "asymmetry": 0.28}, "C3": {"Vzz_1e21_V_per_m2": -2.91, "asymmetry": 0.1}, "C4": {"Vzz_1e21_V_per_m2": 3.3, "asymmetry": 0.05}, "C5": {"Vzz_1e21_V_per_m2": 3.16, "asymmetry": 0.15}, "C6": {"Vzz_1e21_V_per_m2": -2.63, "asymmetry": 0.1}, "O": {"Vzz_1e21_V_per_m2": 26.0, "asymmetry": 0.24, "isotope": "17O", "quadrupole_coupling_size_MHz": 16.1, "highest_NQR_line_MHz": 4.77}, "N1": {"Vzz_1e21_V_per_m2": 4.08, "asymmetry": 0.05, "isotope": "14N", "quadrupole_coupling_size_MHz": 2.02, "highest_NQR_line_MHz": 1.54}, "N2": {"Vzz_1e21_V_per_m2": 7.95, "asymmetry": 0.41, "isotope": "14N", "quadrupole_coupling_size_MHz": 3.93, "highest_NQR_line_MHz": 3.35}, "N3": {"Vzz_1e21_V_per_m2": -2.88, "asymmetry": 0.87, "isotope": "14N", "quadrupole_coupling_size_MHz": 1.42, "highest_NQR_line_MHz": 1.38}, "H1": {"Vzz_1e21_V_per_m2": 2.82, "asymmetry": 0.1, "isotope": "2H", "quadrupole_coupling_size_MHz": 0.195, "highest_NQR_line_MHz": 0.151}, "H2": {"Vzz_1e21_V_per_m2": 2.68, "asymmetry": 0.06, "isotope": "2H", "quadrupole_coupling_size_MHz": 0.185, "highest_NQR_line_MHz": 0.142}, "H3": {"Vzz_1e21_V_per_m2": 2.9, "asymmetry": 0.07, "isotope": "2H", "quadrupole_coupling_size_MHz": 0.2, "highest_NQR_line_MHz": 0.154}, "H4": {"Vzz_1e21_V_per_m2": 2.85, "asymmetry": 0.06, "isotope": "2H", "quadrupole_coupling_size_MHz": 0.197, "highest_NQR_line_MHz": 0.151}, "H5": {"Vzz_1e21_V_per_m2": 2.88, "asymmetry": 0.05, "isotope": "2H", "quadrupole_coupling_size_MHz": 0.199, "highest_NQR_line_MHz": 0.152}}}, "structure": {"cell": {"a": 17.162, "b": 7.239, "c": 6.576, "beta": 108.84}, "sites": [["Co", "2a", 0, 0, 0], ["C", "4i", 0.1392, 0, 0.5126], ["C", "4i", 0.1899, 0, 0.7241], ["C", "4i", 0.2552, 0, 0.3954], ["C", "4i", 0.2749, 0, 0.7725], ["C", "4i", 0.3073, 0, 0.6041], ["C", "8j", 0.0428, 0.3457, 0.7637], ["O", "4i", 0.1266, 0, 0.1482], ["N", "4i", 0.1722, 0, 0.3513], ["N", "4i", 0.4274, 0, 0.2792], ["N", "8j", 0.0195, 0.2012, 0.7977], ["H", "4i", 0.0729, 0, 0.4629], ["H", "4i", 0.1615, 0, 0.8494], ["H", "4i", 0.2755, 0, 0.2563], ["H", "4i", 0.3152, 0, 0.9375], ["H", "4i", 0.373, 0, 0.631]], "relaxed_in": "r²SCAN+rVV10", "starting_structure": "a measured one from the Crystallography Open Database"}, "ground_state": {"method": "r²SCAN+rVV10", "program": "dft", "energy_above_hull_meV_per_atom": 367, "magnetic_order": "antiferromagnetic"}, "notes_on_the_results": {"notes": ["By Löwdin's projections, Co's d orbitals hold 7.23 electrons, and dxy + dx²−y² − (dxz + dyz)/2 − dz² is −0.42, with z along the axis of Vzz. These counts move charge from anions to cations, so they compare only between sites with like neighbours, and to about 0.03 electron. A positive imbalance makes Vzz more positive, but uneven p orbitals, which aren't counted, often outweigh it.", "Where the asymmetry is near 1, Vzz's sign and axis say little."]}, "run_times": {"this_property": ["r²SCAN+rVV10 single point with electric field gradients (70 atoms, 64 k-points, spin-polarised): 78 s on 16 vCPUs (AMD EPYC).", "r²SCAN+rVV10 single point (70 atoms, 64 k-points, spin-polarised): 2.0 min on 16 vCPUs (AMD EPYC).", "Together these used 53 vCPU-minutes."]}}